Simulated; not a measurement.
{"formula": "Nb4GaC2Sb", "space_group": "P-6m2", "property": "plasma frequency and Fermi velocity", "method": {"name": "r²SCAN", "program": "The DFT code and BoltzTraP2 26.3.1", "known_error": "In our tests on 28 metals, its plasma frequencies missed the measured ones by 13% in the median and were mostly too high, most of all in the magnets Fe and FeSn, at 1.7 and 2.6 times the measured."}, "notes": ["BoltzTraP2 interpolated the bands from 132 irreducible k-points. The sums over the Fermi surface are at 300 K, without spin–orbit coupling. The plasma frequency is Drude's, unscreened. All electrons are taken to have one mean free path λ, which isn't calculated. Correlations that make electrons heavier are left out."], "structure": {"cell": {"a": 3.258, "c": 13.213}, "sites": [["Nb", "2g", 0, 0, 0.3336], ["Nb", "2h", "1/3", "2/3", 0.1589], ["Ga", "1a", 0, 0, 0], ["C", "2i", "2/3", "1/3", 0.246], ["Sb", "1d", "1/3", "2/3", 0.5]], "relaxed_in": "r²SCAN", "starting_structure": "a calculated one from the Open Quantum Materials Database"}, "values": {"plasma_frequency_eV": 4.27, "rms_fermi_velocity_1e5_m_per_s": 5.59, "resistivity_times_mean_free_path_1e-16_ohm_m2": 16.2, "lowest_plasma_frequency_eV": 2.55, "highest_plasma_frequency_eV": 4.9, "resistivity_times_mean_free_path_along_best_axis_1e-16_ohm_m2": 12.8, "resistivity_times_mean_free_path_along_worst_axis_1e-16_ohm_m2": 34.4}, "ground_state": {"method": "r²SCAN", "program": "dft", "energy_above_hull_meV_per_atom": 53, "magnetic_order": "none"}, "notes_on_the_results": {"notes": ["The plasma frequency is 4.90 eV in the ab plane and 2.55 along c, with a root mean square of 4.27. On their own k-mesh, these sums have 0.34 states per eV and atom at the Fermi level.", "The resistivity times λ is 12.8 × 10⁻¹⁶ Ω m² in the ab plane and 34.4 along c, with a harmonic mean of 16.2."]}, "run_times": {"this_property": ["r²SCAN single point with band energies, 2 runs (8 atoms, 432 k-points): 15 s (bands at 72 k-points) and 21 s (bands at 132 k-points) on 4 vCPUs (AMD EPYC).", "r²SCAN single point with band energies (8 atoms, 432 k-points, bands at 320 k-points): 17 s on 16 vCPUs (AMD EPYC).", "BoltzTraP2, band interpolation and Boltzmann transport, 2 runs (8 atoms, 5 bands): 7 s (72 irreducible k-points) and 7 s (132 irreducible k-points) on 4 vCPUs (AMD EPYC).", "Together these used 7.9 vCPU-minutes."]}}